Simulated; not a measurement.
{"material": "amorphous SiO₂/largely crystalline HfO₂ with an oxide layer of 50% Hg and 50% Lu", "family": "dipole layers between amorphous silica and largely crystalline hafnia", "design": {"dopant": "Lu", "codopant": "Hg", "share": 50}, "added_cations_1e14_per_cm2": {"Hg": 3.63, "Lu": 3.63}, "method": "Learned potentials made this structure. NEP89 quenched the two films, and PET-MAD relaxed them, and then, with every mass set to 25 u, melted the middle of the stack at 5000 K, held it at 3200 K for 4.5 ps, cooled it to 1400 K in 9 ps and then to 100 K, and relaxed it. r²SCAN at 500 eV (PAW, Γ point, dipole correction) then relaxed it for up to 12 steps, towards 0.12 eV/Å. Atoms tagged 0 stayed where the potentials put them, and those tagged 2 moved as one body. The undoped stacks' and crystalline oxides' values were calculated beforehand in the DFT code, with the same PAW files. A threshold shift is the vacuum step of a blank, which is the same stack with a layer of HfO₂, less this stack's.", "check_against_measurements": "This method missed its check: for six elements, differences between mean shifts were 0.32 V off, where 0.25 was allowed and predicting no change gives 0.44. That supports a large change's direction, and not its size. The other quantities are unchecked. No measured shift was compared for Hg. No measured shift was compared for Lu.", "limits": "There is no silicon channel, gate metal or fixed charge, and the layer was put at the interface by hand. The potentials have no explicit long-range electrostatics. PET-MAD's energies favour large dipoles more than r²SCAN's do, so it probably exaggerates differences between layers. The slab's free faces can set its gap. The melt's height is fixed by an assumed volume for each oxide, which the added thickness mostly repeats.", "note": "This is one small glass. Its step scatters from glass to glass by 0.6 to 1.2 V, depending on the layer, so only the mean of many is a prediction. A state's shares are as the DFT code divides it among the atoms, and another division would give other shares.", "zero_of_the_shifts": "The blank only adds HfO₂ to HfO₂, which should shift nothing, yet its vacuum step lies 0.26 ± 0.05 V from that of the stack with no layer, for an unknown cause. So the zero of these shifts is unsure by about that much, and those from the blank were mostly more negative than the measured ones.", "r2SCAN": {"vacuum_step_hafnia_less_silica_eV": 0.441, "slab_gap_eV": 2.326, "highest_filled_state_shares": {"O": 0.95, "Si": 0.0, "Hf": 0.05, "Hg": 0.0, "Lu": 0.0}, "lowest_empty_state_shares": {"O": 0.55, "Si": 0.08, "Hf": 0.01, "Hg": 0.34, "Lu": 0.02}, "threshold_shift_V": -2.827, "largest_force_left_eV_per_angstrom": 0.226, "dopants": {"Hg": {"effective_coordination_number": 2.38, "oxygen_bond_angstrom": 2.095, "share_of_its_oxygens_on_Si": 0.55, "share_of_its_oxygens_on_Hf": 0.45}, "Lu": {"effective_coordination_number": 4.67, "oxygen_bond_angstrom": 2.178, "share_of_its_oxygens_on_Si": 0.5, "share_of_its_oxygens_on_Hf": 0.5}}, "Si_O_Si_bridges": 38, "oxygens_on_one_Si": 19, "O_O_bonds": 0}, "structure_from_the_learned_potentials": {"cell_angstrom": [10.5, 10.5, 29.0], "elements": "O Si Si Si O O O Si O O O Si Si O Si O Si Si Si O Si O O Si O O O Si Si O O O O O Si O O Si O O Si O O O O Si O O Si O O O O Si O Si O O O Si Si O O Si O O O O O O O O Hf O O Hf O O O O Hf O O Hf Hf O Hf O O O Hf O Hf O O O O O Hf O Hf O O O Hf O O Hf O O Hf Hf O O Hf O O O O Hf Hf O O O O Hf O Hf O O Hf O O O Hf O O O Hf O Hf O O Hf O Hg Hg Lu O O O O O Hg O O O Lu Lu Hg Lu O", "tags": "111000111110010001101110010110011100010110000011001010110000011100100001212122111212211222111112212121112212111121222211221111222212112222221121111111111111111111", "positions_angstrom": [[5.752, 1.142, 14.17], [5.406, 3.401, 10.943], [6.25, 7.528, 9.122], [1.159, 3.825, 5.96], [6.919, 7.622, 5.976], [6.469, 1.469, 6.197], [6.235, 4.728, 11.293], [1.384, 1.536, 14.299], [8.322, 0.702, 11.059], [10.356, 4.307, 9.979], [4.64, 6.752, 12.141], [8.874, 3.632, 6.285], [10.361, 4.846, 8.461], [5.308, 6.4, 14.896], [3.841, 4.795, 5.764], [1.033, 4.197, 7.547], [7.846, 0.888, 6.875], [7.182, 1.021, 9.974], [4.531, 9.768, 9.987], [4.77, 3.497, 5.365], [6.072, 6.221, 11.825], [3.481, 4.08, 14.826], [7.55, 6.351, 18.155], [8.081, 8.376, 6.86], [1.217, 0.791, 8.197], [6.532, 2.477, 10.23], [1.856, 8.238, 7.378], [5.883, 10.07, 14.497], [0.667, 10.366, 9.389], [8.982, 2.022, 6.579], [10.392, 9.069, 8.829], [4.196, 3.806, 9.889], [6.656, 4.153, 14.299], [2.055, 5.586, 13.229], [2.26, 1.358, 7.094], [3.602, 4.779, 7.363], [3.718, 9.927, 8.587], [1.944, 4.479, 14.485], [2.317, 4.683, 5.171], [7.916, 5.846, 15.618], [8.295, 6.933, 16.877], [7.567, 8.204, 8.419], [1.594, 2.268, 5.945], [10.159, 4.002, 5.334], [4.715, 6.122, 5.442], [6.066, 3.047, 6.248], [3.651, 10.222, 11.249], [4.989, 8.228, 9.82], [0.318, 7.854, 7.853], [0.245, 6.421, 8.627], [0.802, 10.466, 10.902], [8.157, 9.908, 6.318], [7.779, 8.391, 16.558], [4.162, 3.597, 8.305], [0.242, 0.782, 13.469], [6.72, 5.799, 14.484], [7.372, 3.883, 5.724], [3.384, 2.216, 7.906], [7.768, 0.681, 8.46], [3.17, 9.232, 7.211], [5.41, 7.195, 6.452], [1.38, 1.315, 15.877], [6.929, 6.922, 10.5], [3.388, 10.112, 12.862], [5.585, 6.609, 7.967], [2.811, 0.039, 6.318], [4.737, 9.385, 13.492], [9.612, 7.793, 6.732], [8.996, 4.578, 7.608], [4.389, 8.449, 6.52], [5.712, 3.369, 7.82], [7.167, 6.431, 13.033], [4.215, 10.468, 23.4], [1.918, 3.629, 18.065], [5.687, 10.469, 22.015], [3.008, 10.286, 19.687], [2.922, 8.726, 23.772], [8.207, 6.967, 21.82], [8.468, 1.501, 15.178], [1.722, 8.771, 20.243], [0.904, 8.519, 16.842], [8.21, 3.468, 21.822], [7.416, 9.651, 14.274], [4.215, 3.468, 23.402], [6.799, 5.221, 22.306], [1.75, 5.238, 20.237], [8.347, 3.677, 19.684], [5.682, 6.97, 22.013], [0.116, 1.718, 23.823], [0.115, 8.72, 23.825], [8.256, 0.144, 19.542], [6.918, 1.537, 20.063], [5.011, 2.94, 14.281], [4.193, 8.417, 19.445], [1.69, 6.917, 18.005], [2.961, 10.469, 21.814], [5.363, 8.717, 23.828], [9.79, 4.795, 19.176], [9.467, 3.468, 23.403], [2.877, 0.969, 13.621], [1.548, 5.223, 22.301], [7.496, 0.424, 17.698], [0.135, 7.455, 11.849], [2.779, 8.208, 15.838], [1.552, 1.72, 22.299], [0.431, 6.972, 22.01], [7.38, 3.277, 17.993], [6.802, 1.718, 22.308], [4.546, 0.226, 18.388], [9.484, 1.735, 19.428], [6.13, 6.933, 19.429], [0.545, 5.101, 17.631], [5.687, 3.47, 22.016], [4.223, 5.588, 19.512], [1.551, 8.721, 22.298], [0.436, 10.47, 22.009], [0.113, 5.22, 23.825], [5.36, 5.22, 23.829], [6.913, 5.16, 20.247], [3.042, 3.679, 19.717], [9.465, 6.969, 23.402], [8.213, 10.462, 21.822], [7.032, 8.718, 20.047], [10.019, 3.453, 16.874], [5.336, 9.784, 15.975], [8.664, 10.069, 16.043], [2.959, 3.471, 21.818], [9.47, 10.466, 23.402], [8.173, 5.221, 23.776], [8.176, 1.721, 23.777], [4.152, 8.859, 17.227], [2.919, 5.225, 23.772], [10.304, 9.032, 15.147], [5.445, 2.89, 16.379], [6.8, 8.719, 22.306], [2.955, 6.978, 21.816], [0.434, 3.471, 22.01], [2.923, 1.722, 23.771], [4.212, 6.971, 23.401], [5.363, 1.718, 23.828], [2.709, 6.979, 19.725], [2.249, 9.736, 17.859], [8.173, 8.718, 23.779], [5.862, 1.757, 18.123], [4.721, 2.932, 19.149], [8.891, 7.227, 11.066], [4.969, 4.962, 17.112], [0.647, 1.793, 17.822], [1.274, 5.249, 15.695], [5.908, 0.04, 10.055], [1.233, 3.136, 13.903], [5.116, 7.095, 17.557], [2.334, 8.899, 13.082], [0.977, 5.081, 11.525], [4.754, 2.875, 12.288], [10.04, 9.999, 17.628], [2.086, 1.641, 19.913], [3.542, 7.196, 13.935], [0.3, 9.248, 12.998], [8.348, 1.228, 13.071], [8.114, 3.396, 16.053], [9.913, 6.893, 17.018]]}, "structure_after_r2SCAN": {"cell_angstrom": [10.5, 10.5, 29.0], "elements": "O Si Si Si O O O Si O O O Si Si O Si O Si Si Si O Si O O Si O O O Si Si O O O O O Si O O Si O O Si O O O O Si O O Si O O O O Si O Si O O O Si Si O O Si O O O O O O O O Hf O O Hf O O O O Hf O O Hf Hf O Hf O O O Hf O Hf O O O O O Hf O Hf O O O Hf O O Hf O O Hf Hf O O Hf O O O O Hf Hf O O O O Hf O Hf O O Hf O O O Hf O O O Hf O Hf O O Hf O Hg Hg Lu O O O O O Hg O O O Lu Lu Hg Lu O", "tags": "111000111110010001101110010110011100010110000011001010110000011100100001212122111212211222111112212121112212111121222211221111222212112222221121111111111111111111", "positions_angstrom": [[5.994, 0.864, 13.99], [5.315, 3.229, 10.889], [6.256, 7.494, 9.137], [1.159, 3.825, 5.96], [6.919, 7.622, 5.976], [6.469, 1.469, 6.197], [6.424, 4.389, 10.993], [1.654, 1.219, 14.248], [8.369, 0.794, 10.985], [10.345, 4.289, 9.964], [4.836, 6.308, 11.994], [8.874, 3.632, 6.285], [10.361, 4.846, 8.461], [5.666, 6.205, 14.712], [3.841, 4.795, 5.764], [1.033, 4.197, 7.547], [7.846, 0.888, 6.875], [7.148, 0.844, 9.962], [4.604, 9.627, 9.942], [4.77, 3.497, 5.365], [6.28, 5.836, 11.657], [3.722, 4.037, 14.726], [7.764, 5.922, 17.879], [8.081, 8.376, 6.86], [1.217, 0.791, 8.197], [6.098, 2.047, 10.134], [1.856, 8.238, 7.378], [6.167, 9.774, 14.288], [0.708, 10.34, 9.387], [8.982, 2.022, 6.579], [10.392, 9.069, 8.829], [4.124, 3.792, 9.887], [6.801, 3.781, 14.269], [2.152, 5.34, 13.162], [2.26, 1.358, 7.094], [3.602, 4.779, 7.363], [3.718, 9.927, 8.587], [2.132, 4.227, 14.43], [2.317, 4.683, 5.171], [8.284, 5.464, 15.366], [8.586, 6.533, 16.669], [7.567, 8.204, 8.419], [1.594, 2.268, 5.945], [10.159, 4.002, 5.334], [4.715, 6.122, 5.442], [6.066, 3.047, 6.248], [3.824, 10.216, 11.2], [4.889, 8.042, 9.81], [0.318, 7.854, 7.853], [0.245, 6.421, 8.627], [0.978, 10.327, 10.887], [8.157, 9.908, 6.318], [8.055, 7.965, 16.262], [4.162, 3.597, 8.305], [0.51, 0.498, 13.395], [6.991, 5.429, 14.332], [7.372, 3.883, 5.724], [3.384, 2.216, 7.906], [7.768, 0.681, 8.46], [3.17, 9.232, 7.211], [5.41, 7.195, 6.452], [1.646, 0.917, 15.8], [6.998, 6.758, 10.409], [3.647, 9.857, 12.786], [5.585, 6.609, 7.967], [2.811, 0.039, 6.318], [5.036, 9.104, 13.257], [9.612, 7.793, 6.732], [8.996, 4.578, 7.608], [4.389, 8.449, 6.52], [5.712, 3.369, 7.82], [7.434, 5.931, 12.819], [4.474, 9.99, 23.152], [2.278, 3.199, 17.852], [5.947, 9.991, 21.767], [3.298, 9.836, 19.473], [3.182, 8.247, 23.524], [8.467, 6.489, 21.572], [8.746, 1.174, 15.076], [2.014, 8.303, 19.997], [1.171, 8.086, 16.691], [8.47, 2.99, 21.574], [7.708, 9.38, 14.055], [4.474, 2.99, 23.154], [7.059, 4.743, 22.058], [1.966, 4.799, 19.923], [8.558, 3.164, 19.453], [5.942, 6.491, 21.765], [0.375, 1.24, 23.575], [0.375, 8.241, 23.577], [8.544, -0.352, 19.328], [7.217, 1.081, 19.826], [5.128, 2.614, 14.257], [4.499, 7.967, 19.243], [2.023, 6.493, 17.786], [3.221, 9.991, 21.566], [5.622, 8.239, 23.58], [9.968, 4.367, 19.046], [9.726, 2.99, 23.155], [3.174, 0.68, 13.632], [1.808, 4.745, 22.053], [7.737, -0.053, 17.499], [0.251, 7.307, 11.634], [3.047, 7.805, 15.632], [1.812, 1.242, 22.051], [0.69, 6.494, 21.762], [7.592, 2.816, 17.696], [7.062, 1.24, 22.06], [4.829, -0.266, 18.156], [9.735, 1.291, 19.225], [6.407, 6.462, 19.224], [0.864, 4.688, 17.658], [5.946, 2.991, 21.768], [4.502, 5.078, 19.333], [1.811, 8.243, 22.05], [0.696, 9.992, 21.761], [0.373, 4.742, 23.577], [5.62, 4.742, 23.58], [7.16, 4.675, 19.99], [3.387, 3.248, 19.51], [9.724, 6.491, 23.154], [8.472, 9.984, 21.574], [7.316, 8.248, 19.798], [10.356, 3.02, 16.841], [5.608, 9.401, 15.743], [8.912, 9.691, 15.91], [3.219, 2.993, 21.57], [9.729, 9.988, 23.154], [8.433, 4.743, 23.528], [8.435, 1.243, 23.529], [4.44, 8.436, 17.014], [3.179, 4.747, 23.524], [10.586, 8.662, 15.014], [5.337, 2.464, 16.316], [7.06, 8.241, 22.058], [3.215, 6.5, 21.568], [0.694, 2.993, 21.762], [3.183, 1.244, 23.523], [4.471, 6.492, 23.153], [5.623, 1.24, 23.58], [3.027, 6.533, 19.505], [2.532, 9.296, 17.653], [8.433, 8.24, 23.53], [6.106, 1.296, 17.913], [5.005, 2.309, 19.12], [8.968, 7.12, 10.952], [5.155, 4.554, 16.896], [0.967, 1.364, 17.771], [1.351, 4.906, 15.618], [6.151, -0.439, 9.999], [1.551, 2.816, 13.86], [5.3, 6.612, 17.373], [2.621, 8.611, 12.921], [1.06, 4.884, 11.501], [4.728, 2.852, 12.301], [10.269, 9.55, 17.505], [2.313, 1.163, 19.684], [3.808, 6.824, 13.796], [0.572, 8.97, 12.937], [8.572, 1.063, 13.007], [8.565, 3.109, 15.898], [10.178, 6.513, 16.95]]}, "run_times": ["melt and quench of 2 cells with the learned potential PET-MAD, 64 runs (162 atoms): 2,402 to 5,779 s each on 4 vCPUs (AMD EPYC, Intel Xeon).", "r²SCAN relaxation, 122 runs (162 atoms): 155 to 1,559 s each on 16 vCPUs (AMD EPYC, Intel Xeon).", "HSE06 single point, 3 runs (162 atoms): 502 to 911 s each on 16 vCPUs (AMD EPYC, Intel Xeon)."]}